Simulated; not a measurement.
{"formula": "TaNi3", "space_group": "P2_1/m", "property": "relaxed structure and ground state", "method": {"name": "BLYP", "program": "dft", "in_general": "The crystal is relaxed with density functional theory in a plane-wave PAW code, using BLYP, a GGA functional, with spin. DFT starts from a learned potential's guess (PET-MAD or PET-OMat) where that lies near the starting structure, and from the starting structure too where the guess goes far. A few collinear magnetic orders are tried wherever a moment survives, and the relaxation keeps the starting symmetry unless such an order lowers it. All this is at 0 K, for perfectly ordered crystals, without zero-point energy, spin–orbit coupling, a Hubbard U or long-range dispersion forces."}, "structure": {"cell": {"a": 4.606, "b": 5.194, "c": 8.784, "beta": 100.78}, "sites": [["Ta", "2e", 0.1133, 0.25, 0.3779], ["Ta", "2e", 0.2897, 0.25, 0.8728], ["Ni", "2e", 0.7008, 0.25, 0.127], ["Ni", "2e", 0.8722, 0.25, 0.6241], ["Ni", "4f", 0.2054, 0.0012, 0.1231], ["Ni", "4f", 0.3848, 0.5018, 0.6266]], "relaxed_in": "BLYP", "starting_structure": "a calculated one from the Materials Project", "before_relaxation": {"space_group": "P2_1/m", "cell": {"a": 4.5, "b": 5.078, "c": 8.564, "beta": 100.88}, "sites": [["Ta", "2e", 0.1125, 0.25, 0.3782], ["Ta", "2e", 0.2895, 0.25, 0.8725], ["Ni", "2e", 0.7021, 0.25, 0.1266], ["Ni", "2e", 0.8658, 0.25, 0.6238], ["Ni", "4f", 0.2058, 0.0013, 0.1232], ["Ni", "4f", 0.3859, 0.5026, 0.6267]]}}, "values": {"volume_Å3_per_atom": 12.9, "density_g_per_cm3": 11.49, "formation_energy_eV_per_atom": -0.361, "band_gap_eV": 0.0, "magnetic_order": "none"}, "notes_on_the_results": {"notes": ["Relaxed TaNi₃: space group P2_1/m, 16 atoms in the primitive cell, 12.90 Å³ per atom, 11.49 g/cm³", "Neighbours: Ta1 has 12 Ni at 2.60 to 2.69 Å [anticuboctahedron]. Ta2 has 12 Ni at 2.60 to 2.66 Å [cuboctahedron]. Ni1 has 4 Ta (2 at 2.60, 1 at 2.63 and 1 at 2.64 Å) and 8 Ni at 2.61 to 2.67 Å [cuboctahedron]. Ni2 has 4 Ta (2 at 2.60, 1 at 2.61 and 1 at 2.63 Å) and 8 Ni at 2.60 to 2.70 Å [anticuboctahedron]. Ni3 has 8 Ni at 2.59 to 2.67 Å and 4 Ta at 2.63 to 2.69 Å [cuboctahedron]. Ni4 has 8 Ni at 2.58 to 2.70 Å and 4 Ta (2 at 2.63 and 2 at 2.65 Å) [anticuboctahedron]. The shortest Ta–Ta distance is 3.64 Å.", "Formation energy: −0.361 eV per atom, from bcc Ta (space group Im-3m) and ferromagnetic fcc Ni (space group Fm-3m).", "Magnetism: no moments. No lower state came from starting with parallel spins.", "Band gap (BLYP): none, so it is a metal. The density of states at the Fermi level, averaged over about 0.1 eV, is 0.53 per eV per atom."]}, "run_times": {"this_calculation": ["BLYP single point, 2 runs (16 atoms): 11 s (168 k-points, light settings) and 16 s (48 k-points, spin-polarised) on 4 vCPUs (AMD EPYC).", "BLYP single point, 3 runs (16 atoms): from 8 s (168 k-points, spin-polarised, light settings) to 14 s (440 k-points) on 16 vCPUs (AMD EPYC), summing to 35 s.", "BLYP relaxation (16 atoms, 192 k-points, 6 steps): 12 s on 16 vCPUs (AMD EPYC).", "BLYP single point with band energies (16 atoms, 216 k-points, bands at 312 k-points): 17 s on 16 vCPUs (AMD EPYC).", "Together these used 19 vCPU-minutes."]}}